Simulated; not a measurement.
{"material": "amorphous As₃₉S₆₁", "family": "infrared chalcogenide glasses", "design": {"base": "S", "second": "As", "second_percent": 39, "third": null, "third_percent": 0, "fourth": null, "fourth_percent": 0}, "nominal_atomic_percent": {"As": 39.0, "S": 61.0}, "method": "One cell of this glass, which learned potentials quenched from the melt and DFT then relaxed. One cell's values scatter about the glass's. The melts were cooled under a load, which was chosen to bring six trial glasses near their measured densities. So fast a quench leaves more disorder than a real glass has, and the composition may really crystallise or unmix. VASP then calculated the cells in r²SCAN+rVV10 at one k-point, without spin. A cell counts as relaxed if no force is over 0.15 eV/Å. A learned potential proposes how the ions follow a strain or a field, and directions in which it slides are pinned. That can leave one cell's modulus a fifth too high. The moduli are Voigt's averages, an upper bound. Neighbours are counted within 0.4 Å of the sum of their covalent radii but not across four-membered rings, and their means are over the atoms. The mean bond length averages each kind of bond's median. The formation energy is from the elements' crystals and molecules, whose runs had their own cutoff and k-meshes, with no correction. The electrons' responses are plain r²SCAN's. The spectrum is of independent electrons on a finer mesh, with the empty bands raised by HSE06's shift. Tauc's line is fitted where α is 100,000 to 400,000 per cm. The index is at 1550 nm, from that spectrum alone. The index leaves out the defects' absorption, below the Tauc gap or under 0.25 eV in r²SCAN. A nearly gapless cell's index can be a fifth from the others'.", "check_against_measurements": {"summary": "Against measurements on chalcogenide films and glasses, this method's mean error, and its root-mean-square error in a change, were: density 3% low and 4% (32 cases, and 1 with no value); Young's modulus 14% low and 20% (32 cases); index 7% high and 11% (18 cases); dielectric constant κ 4% high and 24% (8 cases, and 2 with no value); Tauc gap 22% low and 29% (27 cases). Over amorphous materials of all sorts, they were 1% high and 2% for 50 bond lengths, and 1% high and 13% for 53 coordination numbers. Between like materials the Tauc gap did no better than predicting no change. There were too few cases to judge dielectric constant κ. No formation energy or thermal conductivity was compared.", "properties": {"density": {"bar": "met", "least_change_taken_as_resolved": "10%"}, "Young's modulus": {"bar": "missed, with an error in a change of 20%, against a bar of 13% and 44% for predicting no change", "least_change_taken_as_resolved": "22%"}, "refractive index": {"bar": "missed, with an error in a change of 11%, against a bar of 3.5% and 22% for predicting no change", "least_change_taken_as_resolved": "13%"}, "mean bond length": {"bar": "missed, with an error in a change of 2.7% among films, against a bar of 2% and 22% for predicting no change", "least_change_taken_as_resolved": "4%"}, "mean coordination number": {"bar": "missed, with an error in a change of 13% (15% among films), against a bar of 10% and 69% for predicting no change", "least_change_taken_as_resolved": "17%"}}, "failed": {"Tauc gap, between like materials": "an error in a change of 29%, against a bar of 9% and 24% for predicting no change"}}, "atoms_in_the_cell": {"As": 38, "S": 60}, "density_g_per_cm3": 3.094, "youngs_modulus_gpa": 13.7, "mean_coordination": 2.388, "mean_bond_length_angstrom": 2.275, "formation_energy_ev_per_atom": -0.076, "static_dielectric_constant": 8.355, "refractive_index": 2.432, "tauc_gap_ev": 2.162, "bulk_modulus_gpa": 11.474, "shear_modulus_gpa": 5.265, "electronic_dielectric_constant": 5.787, "hse06_gap_between_levels_at_gamma_ev": 2.299, "failures": [], "structure_from_the_learned_potential": {"cubic_cell_side_angstrom": 13.629, "positions_angstrom": {"As": [[10.049, 10.852, 6.9], [2.187, 2.324, 3.737], [7.944, 10.315, 13.463], [11.047, 0.409, 7.127], [3.122, 4.322, 0.872], [4.981, 8.404, 8.743], [12.666, 11.661, 0.174], [13.335, 4.327, 3.847], [9.822, 11.673, 2.106], [1.644, 0.83, 7.81], [7.761, 8.743, 6.313], [9.678, 6.561, 11.609], [6.301, 6.224, 2.979], [7.339, 1.988, 10.186], [11.817, 8.308, 6.942], [6.29, 6.201, 10.501], [11.985, 8.318, 10.056], [3.252, 11.89, 12.197], [6.602, 3.636, 13.13], [7.172, 1.183, 5.711], [0.133, 12.571, 10.966], [0.488, 8.651, 12.774], [10.209, 2.51, 4.285], [4.753, 2.085, 7.928], [4.731, 12.764, 4.527], [0.374, 5.933, 0.733], [6.589, 12.698, 11.692], [11.793, 2.347, 13.189], [9.508, 7.621, 3.545], [0.38, 11.38, 3.177], [12.976, 8.378, 3.714], [4.694, 11.604, 1.34], [11.232, 3.619, 10.267], [4.529, 0.969, 13.599], [10.556, 5.153, 1.078], [1.89, 3.151, 9.754], [1.592, 11.18, 6.565], [3.793, 6.376, 4.852]], "S": [[2.982, 10.479, 0.34], [9.552, 5.364, 3.123], [9.155, 4.579, 10.614], [0.364, 12.592, 7.883], [12.01, 11.256, 11.637], [5.009, 5.205, 13.618], [13.539, 7.459, 5.752], [10.422, 0.342, 4.907], [9.903, 3.015, 0.699], [12.368, 4.322, 12.137], [10.994, 3.467, 6.228], [0.36, 2.717, 2.377], [7.79, 12.142, 1.207], [9.205, 7.039, 5.709], [12.257, 10.574, 4.353], [0.885, 6.133, 2.969], [3.63, 13.583, 1.809], [8.831, 9.477, 8.213], [6.209, 2.044, 1.033], [5.154, 10.979, 11.3], [8.904, 6.317, 0.096], [7.863, 7.783, 11.095], [4.273, 7.254, 2.825], [3.504, 12.025, 7.592], [9.432, 12.753, 8.013], [5.203, 11.658, 6.514], [3.845, 3.649, 2.897], [11.185, 13.159, 0.988], [1.312, 9.326, 3.086], [3.005, 7.924, 7.739], [1.586, 12.52, 4.723], [12.512, 7.645, 0.458], [3.64, 8.457, 5.85], [0.272, 7.436, 10.869], [7.404, 8.238, 2.994], [6.779, 3.073, 8.297], [1.797, 10.971, 10.758], [3.394, 3.896, 8.184], [2.056, 7.226, 13.591], [8.573, 10.556, 5.179], [1.262, 3.699, 5.332], [10.875, 1.588, 11.24], [9.98, 2.353, 7.614], [2.49, 0.953, 9.955], [7.994, 2.887, 4.472], [6.836, 13.364, 3.988], [2.78, 2.423, 13.355], [8.457, 11.42, 11.528], [5.516, 2.719, 11.34], [5.976, 5.833, 5.193], [10.044, 9.892, 0.69], [12.843, 9.705, 8.468], [11.719, 6.66, 8.501], [4.656, 10.758, 3.405], [0.134, 2.432, 8.456], [4.468, 7.517, 10.776], [5.046, 2.142, 5.676], [6.254, 6.561, 8.262], [0.475, 13.283, 13.126], [6.539, 13.563, 9.601]]}}, "structure_relaxed_by_dft": {"cubic_cell_side_angstrom": 13.68, "positions_angstrom": {"As": [[10.009, 10.889, 6.92], [2.178, 2.365, 3.844], [8.015, 10.388, 13.502], [10.97, 0.356, 7.14], [3.13, 4.34, 0.937], [4.961, 8.466, 8.82], [12.708, 11.725, 0.145], [13.385, 4.374, 3.856], [9.879, 11.757, 2.064], [1.713, 0.801, 7.836], [7.78, 8.689, 6.342], [9.745, 6.529, 11.633], [6.293, 6.172, 3.05], [7.323, 1.982, 10.249], [11.856, 8.369, 6.956], [6.347, 6.259, 10.553], [12.025, 8.381, 10.113], [3.297, 11.914, 12.218], [6.612, 3.67, 13.185], [7.203, 1.206, 5.728], [0.185, 12.63, 10.988], [0.507, 8.685, 12.807], [10.252, 2.559, 4.339], [4.786, 2.131, 7.977], [4.801, 12.81, 4.549], [0.364, 5.966, 0.726], [6.631, 12.748, 11.721], [11.88, 2.415, 13.191], [9.524, 7.612, 3.574], [0.387, 11.411, 3.159], [13.043, 8.407, 3.755], [4.677, 11.731, 1.343], [11.228, 3.633, 10.285], [4.504, 1.003, 0.012], [10.63, 5.193, 1.095], [1.881, 3.101, 9.802], [1.635, 11.21, 6.542], [3.78, 6.421, 4.953]], "S": [[3.003, 10.54, 0.36], [9.593, 5.36, 3.12], [9.123, 4.573, 10.646], [0.436, 12.63, 7.878], [12.116, 11.307, 11.647], [5.023, 5.218, 0.03], [13.628, 7.524, 5.824], [10.367, 0.372, 4.898], [10.001, 3.049, 0.72], [12.356, 4.401, 12.128], [11.069, 3.431, 6.327], [0.423, 2.755, 2.415], [7.831, 12.209, 1.2], [9.254, 6.992, 5.741], [12.309, 10.602, 4.318], [0.9, 6.155, 2.96], [3.603, 0.013, 1.863], [8.844, 9.468, 8.235], [6.243, 2.062, 1.021], [5.22, 10.986, 11.41], [8.975, 6.35, 0.081], [7.975, 7.814, 11.108], [4.268, 7.204, 2.869], [3.544, 12.059, 7.569], [9.279, 12.792, 7.96], [5.233, 11.63, 6.515], [3.902, 3.563, 2.919], [11.236, 13.259, 0.9], [1.304, 9.334, 3.057], [2.999, 7.956, 7.794], [1.636, 12.538, 4.7], [12.567, 7.68, 0.419], [3.659, 8.512, 5.927], [0.282, 7.492, 10.875], [7.392, 8.197, 3.054], [6.822, 3.091, 8.35], [1.888, 11.017, 10.741], [3.375, 3.881, 8.173], [2.062, 7.238, 13.64], [8.57, 10.489, 5.172], [1.239, 3.795, 5.379], [10.921, 1.602, 11.288], [9.982, 2.331, 7.649], [2.576, 0.943, 10.002], [8.038, 2.954, 4.533], [6.891, 13.46, 3.992], [2.795, 2.482, 13.398], [8.505, 11.483, 11.544], [5.507, 2.764, 11.391], [5.934, 5.772, 5.252], [10.116, 9.955, 0.67], [12.746, 9.828, 8.52], [11.708, 6.744, 8.536], [4.754, 10.828, 3.379], [0.149, 2.336, 8.522], [4.496, 7.531, 10.854], [5.06, 2.098, 5.714], [6.282, 6.651, 8.313], [0.532, 13.312, 13.138], [6.471, 13.62, 9.65]]}}, "run_times": ["melt and quench on a learned NEP in LAMMPS, and an anneal on PET-MAD-S 1.6, 6 runs (98 to 102 atoms): 728 to 1,311 s each on 4 vCPUs (AMD EPYC, Intel Xeon).", "r²SCAN+rVV10 relaxation in VASP, 6 runs (98 to 102 atoms): 287 to 1,312 s each on 16 vCPUs (AMD EPYC, Intel Xeon).", "r²SCAN response to a field in VASP, 3 runs (98 to 102 atoms): 884 to 2,146 s each on 16 vCPUs (AMD EPYC, Intel Xeon).", "r²SCAN+rVV10 force constants in VASP, 3 runs (98 to 102 atoms): 436 to 635 s each on 16 vCPUs (AMD EPYC, Intel Xeon).", "r²SCAN+rVV10 elastic constants in VASP, 6 runs (98 to 102 atoms): 823 to 1,125 s each on 16 vCPUs (AMD EPYC).", "HSE06 levels in VASP, 4 runs (98 to 102 atoms): 123 to 200 s each on 16 vCPUs (AMD EPYC, Intel Xeon).", "r²SCAN optical spectrum in VASP, 4 runs (98 to 102 atoms): 434 to 855 s each on 16 vCPUs (AMD EPYC, Intel Xeon).", "r²SCAN response to a field in VASP, with no result: 6,294 s on 16 vCPUs (AMD EPYC)."]}